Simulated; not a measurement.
{"formula": "NiSe2", "space_group": "Pa-3", "property": "a structure, formation energy and energy above competing phases from up to four learned potentials", "method": {"name": "a look by learned potentials, starting from the crystal as relaxed in r²SCAN", "program": "UPET 0.3.1; MACE 0.3.16; ASE 3.30", "run_in": "the learned potential PET-OMATPES", "as_run": ["Learned potentials relaxed the crystal again, with its symmetry kept, so the structure and all values here come from their relaxations and not from DFT's. They give no moments and no gap. This is PET-OMATPES's structure."], "in_general": "Up to four learned potentials, and not DFT, relax the crystal, its elements and its likeliest competing phases: PET-MAD 1.6 and PET-OMATPES, which learned r²SCAN, and PET-OMat and MACE-MPA-0, which learned PBE. The first that suits it gives the values. None has dispersion or tells magnetic orders apart. For nine in ten dense, nonmagnetic crystals, volume was within 1% of r²SCAN's, and energy above competing phases within 25 meV per atom. ASE relaxes each structure, and our own scripts compare their energies. A gas is taken as a solid, with a fixed correction to r²SCAN's gas in the potentials that learned that functional."}, "notes": ["potential | learned from | space group | volume (Å³ per atom) | formation energy (eV per atom) | height above the lowest mixture (meV per atom) | height above the formula's lowest other listed structure (meV per atom)", "Fixed settings of the potentials' relaxations of a crystal and its competing phases, unless a run says otherwise: BFGS moves the atoms and the cell together, in steps of up to 0.15 Å, until the forces are under 0.003 eV/Å or ten energies in a row lie within 0.04 meV per atom. It stops after 300 steps, or fewer in a cell of over 20 atoms, and has then settled only if its energy moved by under 2 meV per atom in the last fifth of those steps."], "structure": {"cell": {"a": 6.034}, "sites": [["Ni", "4a", 0, 0, 0], ["Se", "8c", 0.3861, 0.3861, 0.3861]], "relaxed_in": "r²SCAN", "starting_structure": "a measured one from the Crystallography Open Database"}, "values": {"volume_in_a_learned_potential_at_its_own_relaxed_structure_in_Å³_per_atom": 18.2, "formation_energy_in_a_learned_potential_at_its_own_relaxed_structures_in_eV_per_atom": -0.292, "energy_above_competing_phases_in_a_learned_potential_at_its_own_relaxed_structures_in_meV_per_atom": 24}, "notes_on_the_results": {"notes": ["Learned potentials relaxed the crystal again, with its symmetry kept, so the structure and all values here come from their relaxations and not from DFT's. They give no moments and no gap. This is PET-OMATPES's structure.", "Relaxed NiSe₂: space group Pa-3, 12 atoms in the primitive cell, 18.20 Å³ per atom, 6.59 g/cm³", "{\"group\": \"Pa-3\", \"cell\": {\"a\": 6.023}, \"sites\": [[\"Ni\", \"4a\", 0, 0, 0], [\"Se\", \"8c\", 0.3855, 0.3855, 0.3855]]}", "Neighbours: Ni has 6 Se at 2.52 Å [NiSe₆ octahedron, angles 86 to 94°]. Se has 1 Se at 2.39 Å and 3 Ni at 2.52 Å.", "PET-OMATPES | r²SCAN | Pa-3 | 18.20 | −0.292 | 0 | 24", "PET-OMat | PBE | Pa-3 | 17.52 | −0.234 | 9 | 49", "MACE-MPA-0 | PBE | Pa-3 | 17.34 | −0.243 | 8 | 30", "Each potential's energies are on its own scale. It relaxed the elements too, and the listed phases that were likeliest to compete: 4 compounds of other formulas and 2 other structures of this formula. In PET-OMATPES the energy above these competing phases is 24 meV per atom, which is the height above the lowest other listed structure.", "PET-MAD is left out, since it learned from calculations without spin. Given the above, the following numbers count as no result, and can be far off. PET-MAD gave a volume of 17.31 Å³ per atom, a formation energy of −0.302 eV per atom, a height of 39 meV per atom above the lowest mixture and a height of 84 meV per atom above the formula's lowest other listed structure.", "In PET-OMATPES, PET-OMat and PET-MAD, the lowest mixture is 87% Ni₅Se₈ (from Alexandria, space group F-43m) and 13% elemental Se (space group P3_121), by atoms. In MACE-MPA-0, it is 78% Ni₃Se₄ (from the Materials Project, space group Fd-3m) and 22% elemental Se (space group P3_121), by atoms. In each potential, the formula's lowest other listed structure is NiSe₂ (structure by analogy, space group P-3m1).", "Relaxing the crystal took 6 steps in PET-OMATPES (from PET-OMat's result), 8 steps in PET-OMat and 8 steps in MACE-MPA-0."]}, "run_times": {"this_calculation": ["The learned potentials MACE-MPA-0, PET-MAD, PET-OMat and PET-OMATPES, relaxation in each, 11 runs: from 22 s (12 atoms) to 36 s (20 atoms) on 4 vCPUs (AMD EPYC), summing to 5.1 min."]}}